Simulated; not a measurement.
{"material": "Cu(111) on B-ended MoB₂(0001) (rhombohedral MoB₂ structure)", "family": "metal films on borides", "design": {"metal": "Cu(111)", "substrate": "MoB2(0001):B"}, "interface": "Cu(111) on B-ended MoB₂(0001) (rhombohedral MoB₂ structure)", "metal_structure": "fcc", "model": "A clean film on a clean face, at 0 K. It is strained to a common cell with at least six of its atoms to a layer, and never to a smaller one or a multiple of that, even where the two lattices match, so it usually meets the face at many different sites. The work of adhesion is the work to part them, or twice the metal's surface energy if that is less. The contact angle follows from it by the Young–Dupré equation.", "method": "r²SCAN+rVV10 with PAW at 450 eV, in the DFT code. The learned potential PET-MAD searched for the face's reconstruction and the film's placing, and DFT relaxed the lowest that it found, with the ceramic's lower half held and the film's outer layers rigid. There is no dipole correction. Each material's crystal and surface energy, and an insulator's band edges, were calculated once beforehand, and aren't among this design's timed runs.", "check_against_measurements": {"summary": "The work of adhesion was compared with published wetting, mostly read at second hand (Samsonov 1973, Passerone 2006 and 2007, and others). Nearly all is of liquid drops, whose works were divided by 0.78, the median ratio of the liquids' measured tensions to the calculated surface energies. On 18 pairs, changes were 1.21 J/m² off, against 1.36 for predicting none. All 18 were calculated to wet fully, though 13 were measured at over 90°, perhaps on oxidised faces. Each value is then twice the metal's surface energy, whatever the substrate. With one disputed pair, Cu on TiB₂, the method is no better than predicting no change. The height is unchecked. Those pairs are all on TiB₂, ZrB₂ and HfB₂, so the other borides are unchecked, as are films of Sb, Bi and compounds.", "properties": {"work of adhesion": {"bar": "missed, with an error in a change of 1.21 J/m² where at most 0.45 was allowed, and 55% of signs right where 80% were needed", "least_change_taken_as_resolved": "1.3 J/m²"}}}, "warnings": ["This face's ending names its highest atoms, or an ionic crystal's highest cation, which needn't make up its whole outer plane."], "work_of_adhesion_J_per_m2": 3.29, "work_to_part_J_per_m2": 3.29, "work_to_part_before_sides_relax_J_per_m2": 3.42, "work_to_part_by_PET_MAD_J_per_m2": 2.64, "given_back_as_sides_relax_J_per_m2": {"film": 0.06, "ceramic": 0.06}, "contact_angle_degrees": 39, "metal_surface_energy_J_per_m2": 1.85, "ceramic_surface_energy_mean_of_both_faces_J_per_m2": 3.67, "first_layer_above_highest_ceramic_atom_angstrom": 1.86, "first_layer_to_nearest_ceramic_atom": {"Cu–B": {"least_angstrom": 2.09, "mean_angstrom": 2.15, "film_atoms": 13, "film_atoms_near_the_least": 13, "near_means_within_angstrom": 0.35}, "Cu–Mo": {"least_angstrom": 3.23, "mean_angstrom": 3.73, "film_atoms": 13, "film_atoms_near_the_least": 1, "near_means_within_angstrom": 0.35}}, "in_the_top_angstrom_of_a_cell_of_the_bare_face": "2 B", "area_angstrom2": 70.6, "film_principal_strains": [-0.0055, -0.0055], "angle_as_laid_between_film_shortest_in_plane_bond_and_face_shortest_repeat_degrees": 13.9, "k_mesh": [3, 3, 1], "crystals": ["MoB₂ is indexed in R-3m, with a = 3.010 Å, c = 20.848 Å, as DFT relaxed it. It started from the Materials Project's entry mp-2331, which PET-MAD relaxed first."], "structure_relaxed_by_PET_MAD": {"cell_angstrom": [[9.029, 0.0, 0.0], [4.514, 7.819, 0.0], [0.0, 0.0, 31.45]], "elements": ["B", "B", "B", "B", "B", "B", "B", "B", "B", "B", "B", "B", "B", "B", "B", "B", "B", "B", "Mo", "Mo", "Mo", "Mo", "Mo", "Mo", "Mo", "Mo", "Mo", "B", "B", "B", "B", "B", "B", "B", "B", "B", "B", "B", "B", "B", "B", "B", "B", "B", "B", "Mo", "Mo", "Mo", "Mo", "Mo", "Mo", "Mo", "Mo", "Mo", "B", "B", "B", "B", "B", "B", "B", "B", "B", "B", "B", "B", "B", "B", "B", "B", "B", "B", "Mo", "Mo", "Mo", "Mo", "Mo", "Mo", "Mo", "Mo", "Mo", "B", "B", "B", "B", "B", "B", "B", "B", "B", "B", "B", "B", "B", "B", "B", "B", "B", "B", "Mo", "Mo", "Mo", "Mo", "Mo", "Mo", "Mo", "Mo", "Mo", "Cu", "Cu", "Cu", "Cu", "Cu", "Cu", "Cu", "Cu", "Cu", "Cu", "Cu", "Cu", "Cu", "Cu", "Cu", "Cu", "Cu", "Cu", "Cu", "Cu", "Cu", "Cu", "Cu", "Cu", "Cu", "Cu", "Cu", "Cu", "Cu", "Cu", "Cu", "Cu", "Cu", "Cu", "Cu", "Cu", "Cu", "Cu", "Cu", "Cu", "Cu", "Cu", "Cu", "Cu", "Cu", "Cu", "Cu", "Cu", "Cu", "Cu", "Cu", "Cu"], "positions_angstrom": [[6.065, 6.949, 17.806], [2.992, 1.778, 17.787], [4.519, 4.348, 17.72], [9.042, 6.954, 17.865], [6.006, 1.721, 17.723], [7.533, 4.337, 17.751], [12.037, 6.916, 17.846], [8.998, 1.711, 17.813], [10.51, 4.363, 17.859], [4.525, 7.782, 17.792], [1.464, 2.62, 17.78], [3.009, 5.195, 17.731], [7.55, 7.854, 17.771], [4.513, 2.622, 17.836], [6.038, 5.205, 17.822], [10.539, 7.808, 17.73], [7.494, 2.589, 17.819], [9.021, 5.219, 17.704], [4.516, 6.081, 16.19], [1.5, 0.871, 16.207], [2.996, 3.476, 16.183], [7.526, 6.091, 16.184], [4.512, 0.872, 16.183], [6.017, 3.476, 16.183], [10.531, 6.08, 16.172], [7.526, 0.859, 16.19], [9.021, 3.474, 16.186], [4.511, 7.817, 14.609], [1.501, 2.607, 14.609], [3.006, 5.215, 14.609], [7.522, 7.819, 14.609], [4.509, 2.607, 14.615], [6.02, 5.212, 14.614], [10.527, 7.817, 14.608], [7.52, 2.602, 14.614], [9.027, 5.21, 14.607], [4.512, 6.083, 13.974], [1.5, 0.87, 13.976], [3.005, 3.477, 13.973], [7.521, 6.082, 13.973], [4.509, 0.87, 13.973], [6.016, 3.475, 13.974], [10.53, 6.082, 13.968], [7.52, 0.868, 13.974], [9.025, 3.474, 13.973], [0.001, 0.001, 12.394], [1.505, 2.606, 12.394], [3.011, 5.214, 12.392], [3.009, 0.001, 12.393], [4.514, 2.607, 12.393], [6.02, 5.214, 12.394], [6.019, 0.001, 12.392], [7.524, 2.606, 12.394], [9.029, 5.213, 12.391], [4.514, 6.082, 10.839], [1.505, 0.869, 10.839], [3.01, 3.475, 10.839], [7.524, 6.082, 10.839], [4.514, 0.869, 10.839], [6.019, 3.475, 10.839], [10.534, 6.082, 10.839], [7.524, 0.869, 10.839], [9.029, 3.475, 10.839], [6.019, 6.95, 10.789], [3.01, 1.738, 10.789], [4.514, 4.344, 10.789], [9.029, 6.95, 10.789], [6.019, 1.738, 10.789], [7.524, 4.344, 10.789], [12.038, 6.95, 10.789], [9.029, 1.738, 10.789], [10.534, 4.344, 10.789], [4.515, 7.819, 9.233], [1.505, 2.606, 9.233], [3.01, 5.212, 9.233], [7.524, 7.819, 9.233], [4.515, 2.606, 9.233], [6.02, 5.212, 9.233], [10.534, 7.819, 9.233], [7.524, 2.606, 9.233], [9.029, 5.212, 9.233], [6.019, 6.95, 7.6], [3.01, 1.737, 7.6], [4.514, 4.344, 7.6], [9.029, 6.95, 7.6], [6.019, 1.737, 7.6], [7.524, 4.344, 7.6], [12.038, 6.95, 7.6], [9.029, 1.737, 7.6], [10.534, 4.344, 7.6], [4.514, 7.819, 6.978], [1.505, 2.606, 6.978], [3.01, 5.213, 6.978], [7.524, 7.819, 6.978], [4.514, 2.606, 6.978], [6.019, 5.213, 6.978], [10.534, 7.819, 6.978], [7.524, 2.606, 6.978], [9.029, 5.213, 6.978], [6.019, 6.95, 5.5], [3.01, 1.737, 5.5], [4.514, 4.344, 5.5], [9.029, 6.95, 5.5], [6.019, 1.737, 5.5], [7.524, 4.344, 5.5], [12.038, 6.95, 5.5], [9.029, 1.737, 5.5], [10.534, 4.344, 5.5], [19.798, 9.925, 19.78], [22.187, 10.512, 19.733], [15.582, 11.149, 19.756], [22.916, 12.956, 19.773], [18.076, 11.745, 19.783], [16.345, 13.518, 19.779], [19.13, 7.537, 19.786], [20.51, 12.349, 19.787], [18.816, 14.134, 19.71], [12.533, 8.078, 19.708], [21.231, 14.804, 19.736], [14.94, 8.749, 19.492], [17.366, 9.389, 19.755], [20.174, 8.53, 21.826], [13.562, 9.128, 21.788], [15.965, 9.73, 21.799], [14.225, 11.543, 21.828], [18.416, 10.338, 21.835], [16.665, 12.128, 21.831], [23.973, 13.946, 21.842], [20.844, 10.946, 21.833], [19.104, 12.754, 21.828], [17.383, 14.539, 21.818], [21.535, 13.371, 21.829], [15.29, 7.351, 21.787], [17.73, 7.948, 21.83], [11.466, 7.138, 23.894], [13.897, 7.74, 23.894], [16.328, 8.342, 23.894], [14.592, 10.146, 23.894], [18.759, 8.943, 23.894], [17.023, 10.747, 23.894], [15.286, 12.552, 23.894], [21.19, 9.544, 23.894], [19.454, 11.349, 23.894], [17.717, 13.153, 23.894], [21.884, 11.95, 23.894], [20.148, 13.755, 23.894], [22.579, 14.356, 23.894], [19.801, 9.945, 25.95], [22.232, 10.547, 25.95], [15.634, 11.148, 25.95], [22.926, 12.953, 25.95], [18.064, 11.75, 25.95], [16.328, 13.554, 25.95], [19.106, 7.54, 25.95], [20.495, 12.351, 25.95], [18.759, 14.156, 25.95], [12.508, 8.141, 25.95], [21.19, 14.757, 25.95], [14.939, 8.742, 25.95], [17.37, 9.344, 25.95]]}, "structure_relaxed_by_DFT": {"cell_angstrom": [[9.029, 0.0, 0.0], [4.514, 7.819, 0.0], [0.0, 0.0, 31.45]], "elements": ["B", "B", "B", "B", "B", "B", "B", "B", "B", "B", "B", "B", "B", "B", "B", "B", "B", "B", "Mo", "Mo", "Mo", "Mo", "Mo", "Mo", "Mo", "Mo", "Mo", "B", "B", "B", "B", "B", "B", "B", "B", "B", "B", "B", "B", "B", "B", "B", "B", "B", "B", "Mo", "Mo", "Mo", "Mo", "Mo", "Mo", "Mo", "Mo", "Mo", "B", "B", "B", "B", "B", "B", "B", "B", "B", "B", "B", "B", "B", "B", "B", "B", "B", "B", "Mo", "Mo", "Mo", "Mo", "Mo", "Mo", "Mo", "Mo", "Mo", "B", "B", "B", "B", "B", "B", "B", "B", "B", "B", "B", "B", "B", "B", "B", "B", "B", "B", "Mo", "Mo", "Mo", "Mo", "Mo", "Mo", "Mo", "Mo", "Mo", "Cu", "Cu", "Cu", "Cu", "Cu", "Cu", "Cu", "Cu", "Cu", "Cu", "Cu", "Cu", "Cu", "Cu", "Cu", "Cu", "Cu", "Cu", "Cu", "Cu", "Cu", "Cu", "Cu", "Cu", "Cu", "Cu", "Cu", "Cu", "Cu", "Cu", "Cu", "Cu", "Cu", "Cu", "Cu", "Cu", "Cu", "Cu", "Cu", "Cu", "Cu", "Cu", "Cu", "Cu", "Cu", "Cu", "Cu", "Cu", "Cu", "Cu", "Cu", "Cu"], "positions_angstrom": [[6.029, 6.944, 17.766], [3.011, 1.753, 17.751], [4.505, 4.344, 17.699], [9.036, 6.948, 17.86], [6.012, 1.736, 17.696], [7.522, 4.352, 17.729], [12.021, 6.937, 17.834], [9.004, 1.74, 17.774], [10.519, 4.363, 17.85], [4.504, 7.804, 17.778], [1.491, 2.625, 17.767], [3.006, 5.217, 17.712], [7.534, 7.826, 17.754], [4.514, 2.621, 17.84], [6.022, 5.204, 17.823], [10.519, 7.82, 17.715], [7.499, 2.605, 17.815], [9.027, 5.214, 17.688], [4.509, 6.085, 16.187], [1.498, 0.871, 16.205], [2.995, 3.476, 16.182], [7.524, 6.089, 16.181], [4.51, 0.866, 16.182], [6.016, 3.478, 16.18], [10.528, 6.082, 16.171], [7.523, 0.862, 16.187], [9.025, 3.478, 16.184], [4.51, 7.82, 14.607], [1.501, 2.609, 14.607], [3.006, 5.216, 14.606], [7.521, 7.82, 14.607], [4.509, 2.608, 14.612], [6.018, 5.214, 14.611], [10.528, 7.819, 14.606], [7.521, 2.606, 14.611], [9.028, 5.213, 14.605], [4.513, 6.082, 13.998], [1.502, 0.87, 14.0], [3.008, 3.476, 13.997], [7.52, 6.082, 13.996], [4.511, 0.871, 13.997], [6.016, 3.476, 13.999], [10.531, 6.082, 13.994], [7.521, 0.87, 13.998], [9.026, 3.474, 13.997], [0.001, 0.0, 12.391], [1.503, 2.605, 12.39], [3.011, 5.212, 12.386], [3.007, 0.002, 12.39], [4.513, 2.607, 12.388], [6.018, 5.213, 12.388], [6.018, 0.002, 12.386], [7.522, 2.606, 12.388], [9.026, 5.212, 12.386], [4.514, 6.082, 10.839], [1.505, 0.869, 10.839], [3.01, 3.475, 10.839], [7.524, 6.082, 10.839], [4.514, 0.869, 10.839], [6.019, 3.475, 10.839], [10.534, 6.082, 10.839], [7.524, 0.869, 10.839], [9.029, 3.475, 10.839], [6.019, 6.95, 10.789], [3.01, 1.738, 10.789], [4.514, 4.344, 10.789], [9.029, 6.95, 10.789], [6.019, 1.738, 10.789], [7.524, 4.344, 10.789], [12.038, 6.95, 10.789], [9.029, 1.738, 10.789], [10.534, 4.344, 10.789], [4.515, 7.819, 9.233], [1.505, 2.606, 9.233], [3.01, 5.212, 9.233], [7.524, 7.819, 9.233], [4.515, 2.606, 9.233], [6.02, 5.212, 9.233], [10.534, 7.819, 9.233], [7.524, 2.606, 9.233], [9.029, 5.212, 9.233], [6.019, 6.95, 7.6], [3.01, 1.737, 7.6], [4.514, 4.344, 7.6], [9.029, 6.95, 7.6], [6.019, 1.737, 7.6], [7.524, 4.344, 7.6], [12.038, 6.95, 7.6], [9.029, 1.737, 7.6], [10.534, 4.344, 7.6], [4.514, 7.819, 6.978], [1.505, 2.606, 6.978], [3.01, 5.213, 6.978], [7.524, 7.819, 6.978], [4.514, 2.606, 6.978], [6.019, 5.213, 6.978], [10.534, 7.819, 6.978], [7.524, 2.606, 6.978], [9.029, 5.213, 6.978], [6.019, 6.95, 5.5], [3.01, 1.737, 5.5], [4.514, 4.344, 5.5], [9.029, 6.95, 5.5], [6.019, 1.737, 5.5], [7.524, 4.344, 5.5], [12.038, 6.95, 5.5], [9.029, 1.737, 5.5], [10.534, 4.344, 5.5], [19.798, 9.911, 19.751], [22.164, 10.48, 19.735], [15.543, 11.155, 19.759], [22.908, 12.962, 19.753], [18.082, 11.752, 19.762], [16.357, 13.501, 19.758], [19.15, 7.536, 19.77], [20.525, 12.348, 19.771], [18.864, 14.129, 19.715], [12.558, 8.036, 19.729], [21.258, 14.841, 19.74], [14.947, 8.752, 19.428], [17.356, 9.425, 19.745], [20.184, 8.53, 21.8], [13.571, 9.124, 21.769], [15.966, 9.731, 21.775], [14.218, 11.546, 21.807], [18.426, 10.339, 21.804], [16.668, 12.121, 21.804], [23.98, 13.944, 21.808], [20.843, 10.947, 21.803], [19.109, 12.749, 21.802], [17.39, 14.527, 21.801], [21.538, 13.377, 21.803], [15.298, 7.356, 21.769], [17.743, 7.957, 21.808], [11.471, 7.134, 23.863], [13.902, 7.735, 23.863], [16.332, 8.337, 23.863], [14.596, 10.141, 23.863], [18.763, 8.938, 23.863], [17.027, 10.743, 23.863], [15.29, 12.547, 23.863], [21.194, 9.54, 23.863], [19.458, 11.344, 23.863], [17.721, 13.149, 23.863], [21.888, 11.946, 23.863], [20.152, 13.75, 23.863], [22.583, 14.352, 23.863], [19.805, 9.941, 25.919], [22.236, 10.542, 25.919], [15.638, 11.144, 25.919], [22.93, 12.948, 25.919], [18.069, 11.745, 25.919], [16.332, 13.55, 25.919], [19.11, 7.535, 25.919], [20.5, 12.347, 25.919], [18.763, 14.151, 25.919], [12.512, 8.136, 25.919], [21.194, 14.752, 25.919], [14.943, 8.738, 25.919], [17.374, 9.339, 25.919]]}, "run_times": ["search of a film's placings with PET-MAD (160 atoms): 87 s on 16 vCPUs (AMD EPYC).", "r²SCAN+rVV10 relaxation of a slab, 5 runs (52 to 160 atoms): 37 to 281 s each on 16 vCPUs (AMD EPYC)."]}